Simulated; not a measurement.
{"formula": "BaCaZnP2", "space_group": "Cmc2_1", "property": "point defect", "of": {"defect": "La on Ba's site"}, "method": {"name": "HSE06 supercell at one k-point, with the atoms held where r²SCAN+rVV10 left them after a search in PBEsol, and corrected for its size", "program": "VASP 6.6.1, with our DFT code for the band gap and the permittivities, and pydefect 0.10.1 for the correction"}, "notes": ["Charges from +1 to −1 were calculated, in a supercell of 50 atoms whose images lie 10.9 Å apart. There, at one mean-value k-point, away from Γ, VASP relaxed ten defect structures with PBEsol, and then, with r²SCAN+rVV10, the best at each charge that the defect held. A relaxation stops, often at its first step in the second functional, once it is predicted to gain under 4 meV more in the first or 8 meV in the second, and that gain is counted. One that runs out of steps may have up to 50 meV left. The size correction (after Kumagai and Oba) uses a static permittivity of 15.6 to 18.4 by axis.", "Only the nearest neighbours are listed, so longer bonds may be left out.", "A shallow level's depth isn't the hybrid's own, since the model takes its mass and permittivity from the study in r²SCAN."], "caution": "Some of these results are doubtful; see the notes after them.", "values": {"host_band_gap_eV": 1.19, "stable_charges": [1, 0], "transition_levels": [{"charges": "+1/0", "above_valence_band_eV": 1.18, "below_conduction_band_eV": 0.02, "kind": "shallow donor"}]}, "structure": {"cell": {"a": 4.205, "b": 16.826, "c": 6.932}, "sites": [["Ba", "4a", 0, 0.2021, 0], ["Ca", "4a", 0, 0.0251, 0.2988], ["Zn", "4a", 0, 0.4114, 0.1404], ["P", "4a", 0, 0.1563, 0.5543], ["P", "4a", 0, 0.446, 0.5078]], "relaxed_in": "r²SCAN+rVV10", "starting_structure": "a calculated one from the Open Quantum Materials Database"}, "ground_state": {"method": "r²SCAN+rVV10", "program": "our DFT code", "energy_above_hull_meV_per_atom": 0, "magnetic_order": "none"}, "notes_on_the_results": {"notes": ["VASP then ran HSE06 on two of the defect's structures and on the perfect cell, with the atoms held. Those are the states that were stable in r²SCAN or might become so, with any other spin that lay lowest in PBEsol but that neither of the two could hold, and the hybrid hasn't tested any other charge. The valence-band top is the perfect cell's highest level, moved by r²SCAN's step from its k-point to the true top, and the gap of 1.2 eV is HSE06's by our DFT code.", "As the Fermi level rises through the gap, the defect's charge goes from +1 to 0. (+1/0) is shallow: no deeper state of its electron was found, and a hydrogen-like model with a calculated band mass of 0.34 free-electron masses binds it by roughly 0.016 eV. No negative state was found to be stable in the gap.", "Counting from the valence-band top, the study from r²SCAN+rVV10's energies, in the same gap, has (+1/0) shallow, about 0.016 eV from the conduction-band bottom by a hydrogen-like model.", "At a charge of +1, it has 5 P at 2.94 to 3.16 Å, 1 Ca at 3.61 Å and 3 Zn at 3.63 to 3.74 Å, where Ba had 5 P at 3.18 to 3.26 Å, 1 Ca at 3.63 Å and 3 Zn at 3.65 to 3.78 Å.", "Where La has a partly filled d or f shell, its levels are less sure, since its structures and spins come from semilocal functionals, and a hybrid too can misplace such a shell. At a charge of −1 the extra electrons spread widely from each of the search's usual starting structures that settled in PBEsol, whose conduction band lies too low. So four distorted starting structures were relaxed again at a k-point where that band lies 0.26 eV higher. None gave a settled structure with those electrons localised in the gap. A DX centre isn't ruled out.", "The remaining notes are on the crystal's structure and ground state.", "At its size, the gap in r²SCAN+rVV10 is typically 20 to 40% too narrow, by our tests, and can be under half the real one."], "on_the_method": {"known_error": "Twenty donors' levels were 0.13 eV from measured ones on average, but the eight deeper than 0.1 eV were 0.3 off and the worst 1.2."}}, "run_times": {"this_property": ["Our DFT code, r²SCAN single point, 2 runs (10 atoms): 11 s (48 k-points) and 21 s (162 k-points) on 4 vCPUs (AMD EPYC).", "Our DFT code, r²SCAN single point with band energies (10 atoms, 135 k-points, bands at 99 k-points): 15 s on 16 vCPUs (AMD EPYC).", "Our DFT code, r²SCAN single point with band energies (10 atoms, 135 k-points, bands at 8 k-points): 18 s on 4 vCPUs (AMD EPYC).", "Our DFT code, HSE06 single point (10 atoms, 80 k-points): 99 s on 16 vCPUs (AMD EPYC).", "Our DFT code, r²SCAN single point with band energies (10 atoms, 135 k-points, bands at 4 k-points): 17 s on 4 vCPUs (AMD EPYC).", "Our DFT code, r²SCAN DFPT Γ-point phonons, permittivity and Born charges with their ground state (10 atoms, 135 k-points, further k-points of its own for the field's response): 72 s on 16 vCPUs (AMD EPYC).", "pydefect, finite-size charge corrections, 10 runs: 1 to 3 s each on 4 vCPUs, summing to 19 s.", "Its runs, timed or not, include those on the perfect crystal, and the semilocal search for the defect's structures."]}}